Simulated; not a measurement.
{"formula": "Ba2P2O7", "space_group": "P1", "property": "refractive index and optical absorption", "method": {"name": "r²SCAN by independent particles, moved to HSE06's gap, without excitons, local fields, phonons or spin–orbit coupling", "program": "dft", "known_error": "In our tests on 54 crystals with direct gaps over 1.2 eV, it missed the refractive index measured below the gap by 3% on average, while Abbe numbers were about a quarter too high, and absorption near the edge was often only half the measured."}, "notes": ["The onsets share the error of HSE06's gap. In our tests on 19 crystals other than halides to which it gave over 6 eV, HSE06 missed the measured gap, mostly an edge of absorption, by 0.65 eV on average, and was usually too narrow.", "The remaining notes are on the crystal's structure and ground state.", "The gap in r²SCAN is typically 20 to 30% too narrow, by our tests."], "values": {"refractive_index_at_long_wavelengths": 1.67, "electronic_permittivity": 2.77, "refractive_index_at_589_nm": 1.68, "refractive_index_at_589_nm_by_polarisation": {"at 43° from a": 1.66, "at 50° from a": 1.68, "at 20° from b": 1.7}, "birefringence_at_long_wavelengths": 0.038, "birefringence_at_589_nm": 0.04, "abbe_number": 71, "onset_of_direct_absorption_at_1_per_μm_eV": 7.4, "onset_above_band_gap_eV": 0.18, "onset_of_direct_absorption_at_10_per_μm_eV": 7.72, "direct_absorption_at_589_nm_per_μm": 0, "efficiency_of_an_ideal_solar_cell_0.5_μm_thick_by_direct_absorption_percent": 0.0}, "structure": {"cell": {"a": 4.7, "b": 5.655, "c": 6.744, "alpha": 107.01, "beta": 101.47, "gamma": 88.69}, "sites": [["Ba", "1a", 0, 0, 0], ["Ba", "1a", 0.3112, 0.5883, 0.4224], ["P", "1a", 0.5888, 0.4824, 0.9283], ["P", "1a", 0.7268, 0.1093, 0.4977], ["O", "1a", 0.4238, 0.0293, 0.3662], ["O", "1a", 0.4167, 0.3156, 0.0035], ["O", "1a", 0.4263, 0.6891, 0.8565], ["O", "1a", 0.6922, 0.3106, 0.719], ["O", "1a", 0.8785, 0.8964, 0.5662], ["O", "1a", 0.8897, 0.2551, 0.3979], ["O", "1a", 0.8712, 0.5797, 0.0849]], "relaxed_in": "r²SCAN", "starting_structure": "a calculated one from the Open Quantum Materials Database"}, "ground_state": {"method": "r²SCAN", "program": "dft", "energy_above_hull_meV_per_atom": 66, "magnetic_order": "none"}, "notes_on_the_results": {"notes": ["Every transition is moved up by 1.09 eV, which makes the least direct gap 7.32 eV, as in HSE06. The band gap in HSE06 is 7.22 eV, and without phonons nothing is absorbed between the two.", "The transition across r²SCAN's least direct gap, at Γ, is weak: its Kane energy 2|p|²/m is 0.15 eV, as a mean over polarisations. The first transition at that point whose mean Kane energy is 1 eV or more lies 1.21 eV higher.", "Some polarisation reaches 1 per μm at 7.33 eV, and at 7.60 eV all of them do, a spread of 0.27 eV. The first polarisation lies nearly perpendicular to the bc plane and the last at 44° from c, 89° apart.", "Up to 14 eV, the mean ε₂, smoothed by 0.1 eV, has peaks of 0.55 at 7.8 eV and 3.6 at 10.6 eV.", "The remaining notes are on the crystal's structure and ground state.", "The crystal lies 66 meV per atom above another structure of this formula, a measured one (COD 2228584) in space group Pnma."]}, "run_times": {"this_property": ["HSE06 single point with band energies (11 atoms, 36 k-points, bands at 10 k-points): 15 s on 16 vCPUs (AMD EPYC).", "r²SCAN single point with independent-particle optics (11 atoms, 120 k-points, 60-point k-mesh for the optics, 84 bands, k·p interpolation between the k-points): 59 s on 4 vCPUs (Intel Xeon).", "r²SCAN single point with independent-particle optics (11 atoms, 120 k-points, 1 k-point for the optics, 35 empty bands): 38 s on 4 vCPUs (Intel Xeon).", "Together these used 10 vCPU-minutes."]}}